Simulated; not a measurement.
{"formula": "HfH2Te", "space_group": "R3m", "property": "spin–orbit splittings at the band edges", "method": {"name": "r²SCAN with spin–orbit coupling", "program": "dft", "known_error": "In our tests on 11 semiconductors with no atom heavier than tellurium, r²SCAN's split-off energies were typically 5% under the measured ones (in Carrier and Wei, arXiv:cond-mat/0403409), while its gaps are usually too narrow, and its spin splittings have had only one test against measurement (Sakano et al., arXiv:1205.3005)."}, "notes": ["The bands, and so the gap, were made self-consistent with spin–orbit coupling, with no atom moved.", "Coordinates of k are in the reciprocal axes of the conventional cell.", "The remaining notes are on the crystal's structure and ground state.", "With spin–orbit coupling a gap in r²SCAN is usually too narrow, so it needn't be nearer the real one than the gap without."], "caution": "The crystal's structure or ground state is in some doubt; see the notes after the results.", "values": {"r²SCAN_gap_without_the_coupling_eV": 0.55, "r²SCAN_gap_with_the_coupling_eV": 0.39, "valence_top_at": "near k = (0.07, 0, 1.41)", "conduction_bottom_at": "near k = (0.13, 0.12, 1.5)", "valence_spin_splitting_meV": 170, "conduction_spin_splitting_meV": 140}, "structure": {"cell": {"a": 3.581, "c": 14.941}, "sites": [["Hf", "3a", 0, 0, 0], ["H", "3a", 0, 0, 0.3179], ["H", "3a", 0, 0, 0.6195], ["Te", "3a", 0, 0, 0.8]], "relaxed_in": "r²SCAN", "starting_structure": "a calculated one from the Alexandria database"}, "ground_state": {"method": "r²SCAN", "program": "dft", "energy_above_hull_meV_per_atom": 0, "magnetic_order": "none"}, "notes_on_the_results": {"notes": ["Without the coupling, neither edge is a threefold level that lies clear of the other bands, so no split-off energy is given.", "Spins at the valence edge: the band's two branches lie 171 meV apart. The edge lies 0.145 Å⁻¹ from the zone-boundary point k = (0, 0, 1.5), where time reversal makes them meet, and 451 meV higher than the band there. That is more than the splitting, so the edge has been moved by something else, and no linear coefficient describes it. Close to that point the band's branches part by 2αk, with α of 1.70 eV Å across [0 0 1] and next to nothing along it, which doesn't count as the edge's.", "Spins at the conduction edge: the band's two branches lie 141 meV apart. The edge is a valley away from the k-points at which time reversal makes them meet, so it has no linear coefficient. Of such points the band comes nearest to the edge at Γ, 368 meV higher, near which its branches part by 2αk, with α of 0.29 eV Å across [0 0 1] and next to nothing along it.", "The remaining notes are on the crystal's structure and ground state.", "Without spin–orbit coupling, a narrow gap in r²SCAN of a compound of Sb, Te, Hg or Tl can be too wide as well as too narrow."]}, "run_times": {"this_property": ["r²SCAN+SOC single point with band energies (4 atoms, 320 k-points, with a search for the band edges over many further k-points): 12 s on 4 vCPUs (Intel Xeon)."]}}